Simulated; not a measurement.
{"material": "amorphous SiO₂/largely crystalline HfO₂ with an oxide layer of 75% Ac and 25% Y", "family": "dipole layers between amorphous silica and largely crystalline hafnia", "design": {"dopant": "Y", "codopant": "Ac", "share": 75}, "added_cations_1e14_per_cm2": {"Ac": 5.44, "Y": 1.81}, "method": "Learned potentials made this structure. NEP89 quenched the two films, and PET-MAD relaxed them, and then, with every mass set to 25 u, melted the middle of the stack at 5000 K, held it at 3200 K for 4.5 ps, cooled it to 1400 K in 9 ps and then to 100 K, and relaxed it. r²SCAN at 500 eV (PAW, Γ point, dipole correction) then relaxed it for up to 12 steps, towards 0.12 eV/Å. Atoms tagged 0 stayed where the potentials put them, and those tagged 2 moved as one body. The undoped stacks' and crystalline oxides' values were calculated beforehand in the DFT code, with the same PAW files. A threshold shift is the vacuum step of a blank, which is the same stack with a layer of HfO₂, less this stack's.", "check_against_measurements": "This method missed its check: for six elements, differences between mean shifts were 0.32 V off, where 0.25 was allowed and predicting no change gives 0.44. That supports a large change's direction, and not its size. The other quantities are unchecked. No measured shift was compared for Ac. Measured with Y alone, in other stacks: −0.14 V for 0.1 nm of its oxide, and −0.22 V for 0.7 nm (Zheng et al., IEEE Transactions on Electron Devices, 2022).", "limits": "There is no silicon channel, gate metal or fixed charge, and the layer was put at the interface by hand. The potentials have no explicit long-range electrostatics. PET-MAD's energies favour large dipoles more than r²SCAN's do, so it probably exaggerates differences between layers. The slab's free faces can set its gap. The melt's height is fixed by an assumed volume for each oxide, which the added thickness mostly repeats.", "note": "This is one small glass. Its step scatters from glass to glass by 0.6 to 1.2 V, depending on the layer, so only the mean of many is a prediction. A state's shares are as the DFT code divides it among the atoms, and another division would give other shares.", "zero_of_the_shifts": "The blank only adds HfO₂ to HfO₂, which should shift nothing, yet its vacuum step lies 0.26 ± 0.05 V from that of the stack with no layer, for an unknown cause. So the zero of these shifts is unsure by about that much, and those from the blank were mostly more negative than the measured ones.", "threshold_shift_of_all_cells_V": {"mean": -0.555, "standard_error": 0.07, "cells": 128, "mean_from_the_stack_with_no_layer": -0.291}, "r2SCAN": {"vacuum_step_hafnia_less_silica_eV": -1.082, "slab_gap_eV": 3.974, "highest_filled_state_shares": {"O": 0.95, "Si": 0.01, "Hf": 0.0, "Ac": 0.04, "Y": 0.0}, "lowest_empty_state_shares": {"O": 0.42, "Si": 0.0, "Hf": 0.57, "Ac": 0.01, "Y": 0.0}, "threshold_shift_V": -0.284, "largest_force_left_eV_per_angstrom": 0.059, "dopants": {"Ac": {"effective_coordination_number": 6.07, "oxygen_bond_angstrom": 2.573, "share_of_its_oxygens_on_Si": 0.52, "share_of_its_oxygens_on_Hf": 0.58}, "Y": {"effective_coordination_number": 4.44, "oxygen_bond_angstrom": 2.238, "share_of_its_oxygens_on_Si": 0.78, "share_of_its_oxygens_on_Hf": 0.22}}, "Si_O_Si_bridges": 38, "oxygens_on_one_Si": 20, "O_O_bonds": 0}, "structure_from_the_learned_potentials": {"cell_angstrom": [10.5, 10.5, 30.0], "elements": "O O O O O Si Si O Si Si Si Si O O O O O O Si O O O Si O Si Si O Si Si O O O O O O Si O O O O Si O O O O Si Si Si O O O Si Si Si O O O O O O O Si O O O Si O O Si Si O O Hf O O O Hf Hf O O O O Hf O O Hf O O Hf O Hf O O O Hf O O O O O Hf Hf O O O O O O O Hf O O O O O O O Hf Hf Hf Hf O O O O O Hf O O Hf Hf O O Hf Hf O O Hf Hf O Hf Hf O O Ac Ac O O O Ac Ac Y Ac Y O O Ac O O O O O O O", "tags": "00011101110100101100001110110011101000110001010010101100001001111000111112211211212111211122221112222112222221121112112221112222221211211211122111111111111111111111", "positions_angstrom": [[0.65, 7.372, 8.765], [7.923, 1.244, 8.994], [8.606, 9.774, 5.981], [8.349, 1.865, 15.362], [9.452, 3.73, 17.813], [0.31, 3.092, 11.084], [7.054, 9.508, 6.424], [9.002, 7.762, 10.252], [8.06, 2.884, 9.374], [7.504, 6.876, 10.209], [3.577, 5.791, 7.356], [3.751, 2.747, 15.663], [9.646, 9.429, 8.289], [1.666, 3.479, 5.429], [6.183, 7.619, 10.706], [0.365, 2.667, 7.527], [4.233, 2.176, 11.363], [2.634, 3.92, 15.492], [6.63, 6.561, 7.159], [2.725, 1.775, 7.051], [2.504, 6.864, 6.757], [7.392, 6.573, 8.604], [4.785, 1.949, 12.894], [0.715, 1.522, 11.311], [2.615, 5.051, 10.327], [6.426, 0.661, 8.731], [5.897, 0.264, 10.209], [8.337, 8.383, 13.832], [10.016, 9.482, 6.721], [9.395, 3.806, 5.656], [9.432, 3.176, 10.175], [4.294, 8.826, 14.272], [4.851, 6.381, 15.236], [0.58, 0.2, 6.538], [8.448, 9.622, 14.875], [1.262, 1.297, 7.54], [8.175, 3.65, 7.969], [7.003, 2.709, 5.73], [6.583, 3.261, 10.161], [7.188, 5.41, 16.191], [0.353, 3.848, 6.38], [1.536, 0.612, 8.969], [5.041, 6.431, 7.448], [2.469, 6.808, 14.185], [3.737, 4.37, 6.61], [6.418, 6.727, 15.653], [5.783, 1.675, 6.039], [3.136, 2.977, 6.045], [9.655, 7.52, 13.427], [4.432, 2.27, 5.312], [2.759, 10.186, 11.206], [7.929, 3.869, 6.383], [5.228, 3.486, 11.08], [1.415, 0.236, 10.553], [6.676, 9.743, 7.997], [6.801, 7.912, 6.254], [5.627, 1.62, 7.674], [6.175, 0.134, 5.597], [1.886, 6.167, 11.226], [0.434, 5.36, 6.997], [0.163, 8.031, 6.304], [10.199, 8.519, 9.452], [0.382, 9.425, 10.597], [3.859, 1.955, 14.206], [3.192, 7.924, 16.514], [0.928, 6.899, 7.21], [2.892, 5.455, 8.787], [7.207, 5.324, 6.272], [3.642, 7.535, 14.98], [8.436, 0.351, 16.0], [1.608, 3.748, 10.322], [5.708, 3.373, 12.719], [9.263, 5.546, 16.895], [1.589, 0.099, 22.675], [10.334, 8.204, 24.685], [3.377, 9.246, 21.134], [7.291, 0.318, 11.726], [3.337, 1.515, 23.158], [1.456, 1.331, 18.968], [8.878, 7.519, 17.359], [6.838, 0.146, 24.63], [1.846, 3.929, 19.115], [10.335, 6.764, 23.162], [8.054, 5.742, 18.784], [7.183, 7.331, 14.353], [8.735, 0.058, 20.507], [5.085, 7.878, 22.871], [3.385, 1.39, 20.85], [3.562, 7.938, 19.68], [5.17, 3.303, 16.151], [5.086, 9.352, 24.26], [8.597, 5.35, 22.676], [3.336, 0.146, 24.631], [8.583, 7.876, 22.874], [1.623, 10.426, 20.508], [3.367, 6.255, 21.04], [5.068, 6.52, 18.991], [6.832, 8.204, 24.688], [5.086, 2.63, 22.868], [6.837, 5.395, 24.63], [5.086, 4.101, 24.259], [1.378, 5.451, 20.523], [1.932, 6.778, 19.046], [10.339, 5.395, 24.635], [3.336, 5.396, 24.633], [3.337, 8.206, 24.686], [8.597, 0.098, 22.676], [1.588, 5.348, 22.676], [10.338, 0.144, 24.633], [10.395, 2.597, 19.211], [10.452, 1.296, 21.052], [8.586, 2.627, 22.873], [2.554, 9.482, 18.776], [10.263, 6.513, 21.0], [0.011, 9.446, 19.963], [1.585, 7.877, 22.875], [5.265, 9.05, 19.194], [5.323, 5.187, 20.546], [3.334, 6.766, 23.16], [6.834, 6.766, 23.162], [1.586, 9.351, 24.261], [3.248, 1.753, 16.871], [4.475, 3.922, 19.136], [0.761, 5.992, 16.611], [5.091, 0.103, 22.675], [10.338, 2.954, 24.683], [8.586, 9.35, 24.26], [6.834, 2.956, 24.684], [1.589, 2.627, 22.871], [1.588, 4.1, 24.26], [7.122, 7.562, 18.654], [3.338, 2.955, 24.685], [7.0, 0.348, 16.839], [8.516, 5.167, 20.631], [6.835, 1.517, 23.16], [6.908, 3.938, 20.462], [10.22, 4.034, 20.581], [8.59, 4.1, 24.26], [5.073, 0.088, 20.538], [6.83, 0.88, 21.036], [3.265, 2.294, 18.937], [10.338, 1.514, 23.159], [5.087, 5.351, 22.674], [8.687, 1.533, 19.158], [3.268, 5.472, 17.369], [0.459, 8.696, 17.582], [8.072, 5.695, 11.172], [4.206, 4.701, 10.805], [6.231, 7.875, 16.812], [4.775, 10.0, 16.848], [8.073, 3.542, 13.768], [1.112, 5.181, 14.579], [4.476, 8.793, 11.826], [10.132, 6.331, 11.703], [5.017, 1.207, 18.811], [9.755, 0.081, 16.874], [6.932, 2.755, 17.885], [9.532, 4.891, 14.989], [7.74, 9.098, 12.482], [10.5, 4.06, 12.402], [6.856, 6.55, 20.985], [8.336, 1.771, 12.235], [5.688, 0.602, 12.924], [7.877, 9.008, 19.675]]}, "structure_after_r2SCAN": {"cell_angstrom": [10.5, 10.5, 30.0], "elements": "O O O O O Si Si O Si Si Si Si O O O O O O Si O O O Si O Si Si O Si Si O O O O O O Si O O O O Si O O O O Si Si Si O O O Si Si Si O O O O O O O Si O O O Si O O Si Si O O Hf O O O Hf Hf O O O O Hf O O Hf O O Hf O Hf O O O Hf O O O O O Hf Hf O O O O O O O Hf O O O O O O O Hf Hf Hf Hf O O O O O Hf O O Hf Hf O O Hf Hf O O Hf Hf O Hf Hf O O Ac Ac O O O Ac Ac Y Ac Y O O Ac O O O O O O O", "tags": "00011101110100101100001110110011101000110001010010101100001001111000111112211211212111211122221112222112222221121112112221112222221211211211122111111111111111111111", "positions_angstrom": [[0.65, 7.372, 8.765], [7.923, 1.244, 8.994], [8.606, 9.774, 5.981], [8.911, 1.634, 15.317], [10.148, 3.502, 17.585], [0.396, 2.992, 10.985], [7.054, 9.508, 6.424], [9.024, 7.729, 10.213], [8.094, 2.86, 9.37], [7.536, 6.876, 10.212], [3.577, 5.791, 7.356], [4.325, 2.625, 15.31], [9.646, 9.429, 8.289], [1.666, 3.479, 5.429], [6.292, 7.704, 10.77], [0.365, 2.667, 7.527], [4.31, 2.048, 11.221], [3.329, 3.912, 15.067], [6.63, 6.561, 7.159], [2.725, 1.775, 7.051], [2.504, 6.864, 6.757], [7.392, 6.573, 8.604], [4.932, 1.681, 12.701], [0.775, 1.45, 11.31], [2.71, 4.912, 10.3], [6.426, 0.661, 8.731], [5.91, 0.23, 10.168], [8.88, 8.251, 13.702], [10.016, 9.482, 6.721], [9.395, 3.806, 5.656], [9.523, 3.127, 10.083], [4.886, 8.67, 14.262], [5.443, 6.143, 15.05], [0.58, 0.2, 6.538], [9.149, 9.378, 14.824], [1.262, 1.297, 7.54], [8.175, 3.65, 7.969], [7.003, 2.709, 5.73], [6.627, 3.275, 10.07], [7.756, 5.178, 15.99], [0.353, 3.848, 6.38], [1.536, 0.612, 8.969], [5.041, 6.431, 7.448], [3.13, 6.772, 13.859], [3.737, 4.37, 6.61], [7.003, 6.518, 15.472], [5.783, 1.675, 6.039], [3.136, 2.977, 6.045], [10.164, 7.358, 13.228], [4.432, 2.27, 5.312], [2.804, 10.11, 11.192], [7.929, 3.869, 6.383], [5.309, 3.36, 11.028], [1.472, 0.179, 10.548], [6.676, 9.743, 7.997], [6.801, 7.912, 6.254], [5.627, 1.62, 7.674], [6.175, 0.134, 5.597], [2.027, 5.991, 11.284], [0.434, 5.36, 6.997], [0.163, 8.031, 6.304], [10.201, 8.518, 9.455], [0.417, 9.4, 10.577], [4.006, 1.643, 14.019], [3.766, 7.609, 16.398], [0.928, 6.899, 7.21], [2.892, 5.455, 8.787], [7.207, 5.324, 6.272], [4.256, 7.319, 14.868], [9.101, 0.117, 15.92], [1.703, 3.623, 10.197], [5.827, 3.144, 12.614], [9.881, 5.304, 16.646], [2.288, -0.215, 22.442], [11.032, 7.89, 24.452], [4.066, 8.943, 20.9], [7.406, 0.069, 11.585], [4.035, 1.202, 22.926], [2.152, 1.084, 18.754], [9.479, 7.274, 17.108], [7.536, -0.168, 24.397], [2.536, 3.69, 18.953], [11.033, 6.45, 22.929], [8.705, 5.498, 18.556], [7.762, 7.149, 14.196], [9.433, -0.207, 20.278], [5.784, 7.565, 22.639], [4.075, 1.108, 20.67], [4.239, 7.679, 19.413], [5.91, 2.86, 15.512], [5.784, 9.038, 24.027], [9.295, 5.036, 22.443], [4.034, -0.168, 24.399], [9.281, 7.562, 22.641], [2.316, 10.155, 20.264], [4.058, 5.977, 20.806], [5.745, 6.258, 18.764], [7.53, 7.891, 24.455], [5.784, 2.316, 22.635], [7.536, 5.081, 24.398], [5.785, 3.788, 24.026], [2.049, 5.194, 20.311], [2.552, 6.534, 18.855], [11.037, 5.081, 24.402], [4.035, 5.083, 24.4], [4.035, 7.892, 24.453], [9.296, -0.215, 22.443], [2.287, 5.035, 22.443], [11.037, -0.17, 24.4], [11.066, 2.335, 18.951], [11.151, 1.02, 20.829], [9.285, 2.313, 22.64], [3.245, 9.247, 18.543], [10.935, 6.242, 20.795], [0.698, 9.185, 19.75], [2.284, 7.563, 22.642], [5.96, 8.78, 18.977], [6.005, 4.932, 20.296], [4.033, 6.452, 22.928], [7.532, 6.452, 22.929], [2.285, 9.038, 24.028], [3.848, 1.917, 16.715], [5.194, 3.663, 18.891], [1.36, 5.814, 16.302], [5.789, -0.211, 22.442], [11.036, 2.641, 24.45], [9.285, 9.036, 24.028], [7.533, 2.642, 24.452], [2.287, 2.313, 22.639], [2.287, 3.787, 24.028], [7.778, 7.335, 18.425], [4.037, 2.641, 24.452], [7.686, 0.042, 16.783], [9.193, 4.906, 20.381], [7.534, 1.203, 22.927], [7.599, 3.676, 20.232], [10.881, 3.766, 20.331], [9.288, 3.787, 24.027], [5.757, -0.189, 20.3], [7.511, 0.598, 20.81], [3.937, 2.072, 18.76], [11.036, 1.2, 22.926], [5.786, 5.038, 22.441], [9.352, 1.313, 18.975], [3.787, 5.161, 17.165], [1.114, 8.429, 17.342], [8.092, 5.637, 11.09], [4.287, 4.584, 10.75], [6.828, 7.665, 16.62], [5.426, 9.798, 16.6], [8.253, 3.307, 13.813], [1.622, 5.115, 14.215], [4.256, 8.4, 11.857], [10.194, 6.106, 11.53], [5.638, 0.935, 18.58], [10.458, -0.074, 16.761], [7.582, 2.478, 17.701], [10.074, 4.667, 14.765], [8.237, 9.048, 12.454], [10.637, 3.974, 12.258], [7.544, 6.274, 20.774], [8.281, 1.64, 12.048], [5.814, 0.335, 12.769], [8.573, 8.744, 19.472]]}, "run_times": ["melt and quench of 2 cells with the learned potential PET-MAD, 64 runs (164 atoms): 2,298 to 8,428 s each on 4 vCPUs (AMD EPYC, Intel Xeon).", "r²SCAN relaxation, 128 runs (164 atoms): 363 to 3,059 s each on 16 vCPUs (AMD EPYC, Intel Xeon).", "HSE06 single point, 4 runs (164 atoms): 1,008 to 1,417 s each on 16 vCPUs (AMD EPYC, Intel Xeon)."]}